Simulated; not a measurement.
{"formula": "ZnAl10O16", "space_group": "R3m", "property": "point defect", "of": {"defect": "Cl on O's site", "site": ["O", "9b", 0.165, 0.835, 0.7629]}, "method": {"name": "HSE06 supercell at one k-point, with the atoms held where r²SCAN left them after a search in PBEsol, and corrected for its size", "program": "VASP 6.6.1, with our DFT code for the band gap and the permittivities, and pydefect 0.10.1 for the correction"}, "notes": ["But for a few atoms, the crystal's cell is nearly 2 copies of a smaller one. The smaller cell's bands and phonon branches are folded into this one's zone, so a gap may be direct, or a state or mode lie at Γ, only by that folding.", "Only the nearest neighbours are listed, so longer bonds may be left out.", "The remaining notes are on the crystal's structure and ground state.", "The gap in r²SCAN is typically 20 to 30% too narrow, by our tests."], "caution": "Some of these results are doubtful; see the notes after them.", "values": {"host_band_gap_eV": 6.41, "stable_charges": [1, 0], "further_charges_may_be_stable": true, "transition_levels": [{"charges": "+1/0", "above_valence_band_eV": null, "below_conduction_band_eV": null}]}, "structure": {"cell": {"a": 5.656, "c": 27.116}, "sites": [["Zn", "3a", 0, 0, 0.0002], ["Al", "3a", 0, 0, 0.1185], ["Al", "3a", 0, 0, 0.3118], ["Al", "3a", 0, 0, 0.5001], ["Al", "3a", 0, 0, 0.6213], ["Al", "9b", 0.1615, 0.8385, 0.8895], ["Al", "9b", 0.1686, 0.8314, 0.3968], ["O", "3a", 0, 0, 0.1874], ["O", "3a", 0, 0, 0.4344], ["O", "3a", 0, 0, 0.6878], ["O", "3a", 0, 0, 0.9273], ["O", "9b", 0.1542, 0.8458, 0.2676], ["O", "9b", 0.165, 0.835, 0.7629], ["O", "9b", 0.166, 0.834, 0.5237], ["O", "9b", 0.1875, 0.8125, 0.0217]], "relaxed_in": "r²SCAN", "starting_structure": "a calculated one from the Materials Project"}, "ground_state": {"method": "r²SCAN", "program": "our DFT code", "energy_above_hull_meV_per_atom": 29, "magnetic_order": "none"}, "notes_on_the_results": {"notes": ["Charges from +1 to −1 were calculated, in a supercell of 81 atoms whose images lie 9.6 Å apart. There, at one mean-value k-point, away from Γ, VASP relaxed 13 defect structures with PBEsol, and then, with r²SCAN, the best at each charge that the defect held. A relaxation stops, often at its first step in the second functional, once it is predicted to gain under 4 meV more in the first or 8 meV in the second, and that gain is counted. One that runs out of steps may have up to 50 meV left. The size correction (after Kumagai and Oba) uses a static permittivity of 8.4 to 8.6 by axis. Of three sites it is on the one that is lowest at a charge of +1, by 0.65 and 1.05 eV in PBEsol. Its other charges were started only there, and on another site its levels may differ. Of the eight sites that O has, only three were calculated.", "VASP then ran HSE06 on two of the defect's structures and on the perfect cell, with the atoms held. Those are the states that were stable in r²SCAN or might become so, and the hybrid hasn't tested any other charge. The valence-band top is the perfect cell's highest level, moved by r²SCAN's step from its k-point to the true top, and the gap of 6.4 eV is HSE06's by our DFT code.", "As the Fermi level rises through the gap, the defect's charge goes from +1 to 0. (+1/0) isn't settled: at a charge of 0, the study in r²SCAN, with self-interaction taken out, traps its electron, and the hybrid binds it less than that study does, and by under 0.6 eV if at all, on a structure from that study. It isn't known whether the defect can turn negative.", "Counting from the valence-band top, the study from r²SCAN's energies, in the same gap, has (+1/0) at 5.33 eV. That study's energy at a charge of 0 isn't plain r²SCAN's, whose self-interaction tends to spread a carrier. The trapped electron's energy is taken from its orbital, as calculated in the same structure without that carrier. Not all of that study's levels are settled.", "At a charge of +1, it has 3 Al at 2.18 to 2.26 Å, where O had 3 Al at 1.76 to 1.84 Å, and lies 0.5 Å off the site.", "With self-interaction taken out, the study in r²SCAN traps an electron 1.08 eV from the conduction-band bottom, at a charge of 0. Methods can differ by half an eV or more on such a carrier, even on one structure.", "These further numbers aren't settled. A state at a charge of 0 isn't counted, since a carrier is bound less than in r²SCAN with its self-interaction taken out. If it is counted, then by HSE06's own states, at +1 and 0, (+1/0) lies 0.39 eV below the conduction-band bottom.", "No starting structure put a second electron into the first one's distortion, so a state with two may lie lower than any here, which would deepen its level or add one.", "HSE06 often makes so wide a gap too narrow, by a few tenths of an eV or, in the widest, by over 2 eV, so levels may lie further from one edge or both than is given, and one just inside the true gap may be missed."], "on_the_method": {"known_error": "Twenty donors' levels were 0.13 eV from measured ones on average, but the eight deeper than 0.1 eV were 0.3 off and the worst 1.2."}}, "run_times": {"this_property": ["Our DFT code, r²SCAN single point (27 atoms, 32 k-points): 10 s on 4 vCPUs (Intel Xeon Platinum 8488C).", "Our DFT code, HSE06 single point with band energies (27 atoms, 25 k-points, bands at 1 k-point): 41 s on 16 vCPUs (AMD EPYC).", "Our DFT code, r²SCAN single point with band energies (27 atoms, 108 k-points, bands at 4 k-points): 18 s on 4 vCPUs (AMD EPYC).", "Our DFT code, r²SCAN DFPT Γ-point phonons, permittivity and Born charges with their ground state (27 atoms, 32 k-points, further k-points of its own for the field's response): 43 s on 16 vCPUs (AMD EPYC).", "pydefect, finite-size charge corrections, 16 runs: 2 to 3 s each on 4 vCPUs (AMD EPYC), summing to 35 s.", "Its runs, timed or not, include those on the perfect crystal, and the semilocal search for the defect's structures."]}}